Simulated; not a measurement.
{"formula": "La5Ru2Ag2", "space_group": "Cmce", "property": "orbital make-up of the electronic states", "method": {"name": "r²SCAN, with Löwdin's projections of the states", "program": "our DFT code", "known_error": "In our tests on 61 crystals, our DFT code and VASP agreed within 0.05 eV on a centre and 1 point on a share nine times in ten, but another choice of orbitals often changes a share by 10 to 60% of itself, and typically moves a centre by 0.1 eV, or by 0.3 for an early metal's d and 0.7 for a metal's p."}, "notes": ["Our DFT code projects the states on free atoms' orbitals, made orthogonal by Löwdin's method, and our own script averages over energy, so counts and shares are approximate.", "A shell's centre is the mean energy of the middle 80% of its filled states, over all its element's atoms, and its marks are the means around their 10% and 90% points. Its count includes its share of the bonds, so a formally empty shell has one too.", "Energies are from the Fermi level, and states are counted down to −12 eV, or −17 for La 5d. A shell may have gaps between its marks, so its centre is a mean and needn't be a level. Weight in a distant band can pull a mark far out, and the centre too.", "Densities of states are of both spins, and are converged to about 5%, except beside narrow peaks and in dips. Those at the Fermi level are averaged over about 0.1 eV, so beside a steep edge they take in its tail.", "The rest of the states lies in shells that aren't named, such as most elements' outer s, or in no orbital, as between the atoms. Most metals' empty p shells aren't projected on, so their neighbours' counts and shares take in part of that weight.", "The d shell of La is wide enough to take in part of the neighbours' states, so its weight in the filled states and at the Fermi level can be too high.", "The f shell of La is empty in the free atom, so its count is mixed in from other states, and its weight in the filled states and at the Fermi level depends much on the projection."], "values": {"filled_shells": {"La 5d": {"electrons_per_atom": 2.2, "centre_eV": -1.87, "lower_mark_eV": -3.7, "upper_mark_eV": -0.3}, "La 4f": {"electrons_per_atom": 0.2, "centre_eV": -1.59, "lower_mark_eV": -3.2, "upper_mark_eV": -0.3}, "Ru 4d": {"electrons_per_atom": 7.4, "centre_eV": -1.94, "lower_mark_eV": -2.7, "upper_mark_eV": -1.1}, "Ag 4d": {"electrons_per_atom": 9.7, "centre_eV": -5.19, "lower_mark_eV": -5.3, "upper_mark_eV": -5.0}}, "states_at_the_fermi_level_per_eV_per_atom": 0.57, "mean_states_per_eV_per_atom_in_ranges_from_the_fermi_level": {"−1.5 to 0 eV": 0.81, "−0.3 to 0 eV": 0.52, "0 to 0.3 eV": 0.85, "0 to 1.5 eV": 1.08}, "shares_at_the_fermi_level_percent": {"La 5d": 65, "Ru 4d": 8, "La 4f": 6, "Ag 4d": 1, "the rest": 20}, "states_at_the_fermi_level_per_eV_per_atom_of_its_element": {"La 5d": 0.66, "La 4f": 0.062, "Ru 4d": 0.21, "Ag 4d": 0.028}}, "structure": {"cell": {"a": 15.691, "b": 7.958, "c": 7.898}, "sites": [["La", "4a", 0, 0, 0], ["La", "16g", 0.1213, 0.1733, 0.3288], ["Ru", "8f", 0, 0.1438, 0.644], ["Ag", "8d", 0.2152, 0, 0]], "relaxed_in": "r²SCAN", "starting_structure": "a calculated one from the Alexandria database"}, "ground_state": {"method": "r²SCAN", "program": "our DFT code", "energy_above_hull_meV_per_atom": 47, "magnetic_order": "none"}, "notes_on_the_results": {"notes": ["Within 1.5 eV of the Fermi level the density of states, per eV and atom and averaged over about 0.1 eV, is highest (1.94) at −1.45 eV. It stays above half of that from −1.63 to −1.27 eV, which reaches beyond those 1.5 eV. Within 1.5 eV of the Fermi level it is lowest (0.50) at −0.15 eV."]}, "run_times": {"this_property": ["Our DFT code, r²SCAN single point with density of states (18 atoms, 5×5×5 k-mesh, 900-point k-mesh for the density of states): 4.0 min on 16 vCPUs (Intel Xeon)."]}}